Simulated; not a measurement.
{"material": "amorphous Si₆₂C₃₈ at 2.430 g/cm³", "nominal_atomic_percent": {"C": 38.0, "Si": 62.0}, "how_its_cells_were_made": "Learned potentials (NEPs) cooled 6 melts of about 100 atoms (starting temperature 3300 to 3500 K) at 7.7 to 120 K/ps, at the stated density. Of several coolings of each, the amorphous one of lowest energy was annealed by the learned potential PET-MAD. The amorphous ones were 6 from the NEP fitted to PBEsol. VASP, in r²SCAN+rVV10 without spin, then relaxed each glass's atoms at 0 K. Springs hindered gas molecules from forming while it was hot. The density is an input. So fast a quench leaves far more dangling bonds than a real film has, and the composition may really crystallise or unmix.", "cells": 6, "density": {"method": "It's an input.", "g_per_cm3": 2.43}, "pressure": {"method": "The static pressure at that density, in r²SCAN+rVV10 by our DFT code.", "known_error": "It was within 1.5 GPa of VASP's in 19 films. It depends on the quench, and isn't a prediction of a deposited film's stress.", "gpa": -6.7}, "thermal_conductivity": {"method": "Calculated by the harmonic theory of Allen and Feldman, in r²SCAN+rVV10 without spin, by our plane-wave PAW DFT code. That relaxed each cell's atoms again at its volume, to 0.003 eV/Å, and found its force constants by perturbation theory, at 500 eV and the k-point (¼, ¼, ¼). They were interpolated to 4×4×4 wavevectors. The long-ranged forces of the Born charges are left out in every cell, where the filled and empty levels at that k-point, which may be a defect's, lie within 0.5 eV, and the levels there are smeared by 0.05 eV. A mode's diffusivity sums its couplings to the others by the heat flux, and we gave that sum's delta function a Gaussian's standard deviation of 1.4 to 1.5 meV, which is four spacings of the lower half of the modes. The modes have Bose–Einstein statistics, and the structure is frozen at every temperature. Anharmonicity, the long free paths of sound waves, any electrons' heat and a film's interfaces are left out.", "known_error": "It failed its check, and can read far too low. For 17 films of silicon nitride, silicon and carbon at room temperature, it gave a median 0.7 of the measured value, and 0.4 to 1.0 for eight in ten. It told them apart no better than one constant does. Hydrogenated silicon came out at a third of the measured value, and a bulk diamond-like carbon at under a tenth. Three carbon films read 0.8 to 1.5 at room temperature, and 0.4 to 0.9 at 100 K.", "numerical_tests": "In tests on ten networks' cells, more k-points moved the value at 300 K by 1% or less, and the Born charges' forces by up to 3%. Twice the atoms raised silicon's by 11%. VASP's force constants, with our own sum, agreed within about 1% in one cell.", "cautions": ["Some of these results are doubtful; see the notes after them."], "at_300_k_w_per_m_k": 0.889, "its_standard_error_over_the_cells": 0.02, "by_cell_at_300_k_w_per_m_k": {"1": 0.901, "2": 0.908, "3": 0.829, "4": 0.832, "5": 0.972, "6": 0.892}, "thermal_diffusivity_at_300_k_mm2_per_s": 0.486, "by_temperature_w_per_m_k": {"100 K": 0.412, "150 K": 0.616, "200 K": 0.748, "250 K": 0.833, "300 K": 0.889, "400 K": 0.955, "500 K": 0.99, "600 K": 1.01}, "notes_on_the_results": {"cautions": ["In every cell, halving or doubling the Gaussian changes the value at 100 K by 14 to 19%."]}}, "minimum_thermal_conductivity": {"method": "Cahill and Pohl's formula, for comparison, with the speeds of sound from Voigt's averages of VASP's r²SCAN+rVV10 elastic constants. For those a learned potential proposed how the ions follow a strain.", "known_error": "For 17 films, the value at 300 K was a median 0.75 of the measured one, and 0.55 to 1.5 for eight in ten. It told them apart no better than one constant does.", "longitudinal_and_transverse_speeds_km_per_s": [8.65, 5.5], "at_300_k_w_per_m_k": 1.3, "at_high_temperature_w_per_m_k": 1.8}, "thermodynamics": {"method": "Our harmonic sums over the same r²SCAN+rVV10 modes of our DFT code, at constant volume.", "known_error": "They weren't checked against measurements. They leave out anharmonicity, expansion, the glass transition and the configurational entropy.", "heat_capacity_j_per_g_k": {"100 K": 0.21, "150 K": 0.386, "200 K": 0.537, "250 K": 0.658, "300 K": 0.753, "400 K": 0.88, "500 K": 0.957, "600 K": 1.0}, "vibrational_entropy_at_300_k_j_per_k_and_mole_of_atoms": 13.4, "zero_point_energy_mev_per_atom": 87.3}, "vibrations": {"method": "Our sums over the same harmonic r²SCAN+rVV10 modes and Allen–Feldman diffusivities of our DFT code, with the cells pooled. A participation ratio is 1 where all atoms share a mode's energy equally.", "known_error": "They weren't checked against measurements. In four cells of various glasses, VASP's wavenumbers agreed within about 5 cm⁻¹ (root mean square). So small a cell describes the lowest band poorly, and overstates a localised mode's participation ratio.", "columns": ["per cent of the modes", "their mean diffusivity in mm²/s", "per cent of the conductivity at 300 K", "their mean participation ratio at Γ"], "by_wavenumber_per_cm": {"0 to 100": [1.3, 2.814, 11.1, 0.07], "100 to 200": [10.0, 0.865, 25.7, 0.32], "200 to 300": [17.3, 0.592, 28.1, 0.43], "300 to 400": [17.3, 0.498, 21.4, 0.43], "400 to 500": [13.3, 0.315, 9.0, 0.36], "500 to 600": [9.7, 0.132, 2.3, 0.23], "600 to 700": [9.9, 0.066, 0.9, 0.13], "700 to 800": [10.5, 0.067, 0.8, 0.13], "800 to 900": [8.0, 0.061, 0.5, 0.1], "900 to 1000": [2.4, 0.019, 0.0, 0.04], "1000 to 1100": [0.2, 0.001, 0.0, 0.02], "1100 to 1200": [0.1, 0.0, 0.0, 0.01]}}, "notes_on_the_results": {"remarks": ["The cells that count have small voids, as 2% of their volume lies over 2.5 Å from any atom."]}, "run_times": ["r²SCAN+rVV10 relaxation, perturbation theory and Allen–Feldman sums in our DFT code, 6 runs (100 atoms): 464 to 624 s each on 16 vCPUs (AMD EPYC)."]}